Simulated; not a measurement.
{"formula": "Li2CeCoO4", "space_group": "I-42m", "property": "orbital make-up of the electronic states", "method": {"name": "r²SCAN+U (U = 1 eV on Ce and 2.3 eV on Co), with Löwdin's projections of the states", "program": "dft", "known_error": "We haven't tested it with a U on an f shell, and without a U another choice of orbitals often changes a share by 10 to 60% of itself, and typically moves a centre by 0.1 eV, or by 0.3 for an early metal's d and 0.7 for a metal's p."}, "notes": ["The DFT code projects the states on free atoms' orbitals, made orthogonal by Löwdin's method, and our own script averages over energy, so counts and shares are approximate.", "A shell's centre is the mean energy of the middle 80% of its filled states, over all its element's atoms, and its marks are the means around their 10% and 90% points. Its count includes its share of the bonds, so a formally empty shell has one too.", "What a shell has below the lowest energy that is counted, as in the 2s bands of N, O and F, is left out, so its count can be short.", "Energies are from the valence-band top, and states are counted down to −12 eV. A shell may have gaps between its marks, so its centre is a mean and needn't be a level. Weight in a distant band can pull a mark far out, and the centre too.", "The U lowers the filled states of the shell that it acts on and raises the empty ones, so these figures depend on its size.", "The shares of the highest filled and the lowest empty state are means over any states that are degenerate with them. Those within 0.3 eV can differ, since a flatter band nearby can outweigh that state.", "The rest of the states lies in shells that aren't named, such as most elements' outer s, or in no orbital, as between the atoms. Most metals' empty p shells aren't projected on, so their neighbours' counts and shares take in part of that weight.", "The d shell of Ce is wide enough to take in part of the neighbours' states, so its weight in the filled states can be too high.", "These states are calculated without spin–orbit coupling, which would split Ce 4f.", "The remaining notes are on the crystal's structure and ground state.", "In our tests on oxides, the gap in r²SCAN with a U missed measured ones by 0.5 eV on average, and was about as often too wide as too narrow.", "r²SCAN+U can choose the wrong magnetic order, or give one to a crystal that really has none."], "caution": "The crystal's structure or ground state is in some doubt; see the notes after the results.", "structure": {"cell": {"a": 5.212, "c": 6.451}, "sites": [["Li", "4d", 0, 0.5, 0.25], ["Ce", "2a", 0, 0, 0], ["Co", "2b", 0, 0, 0.5], ["O", "8i", 0.2327, 0.2327, 0.349]], "relaxed_in": "r²SCAN+U (U = 1 eV on Ce and 2.3 eV on Co)", "starting_structure": "a calculated one from the Alexandria database"}, "values": {"filled_shells": {"Ce 5d": {"electrons_per_atom": 1.6, "centre_eV": -3.35, "lower_mark_eV": -4.8, "upper_mark_eV": -1.4}, "Ce 4f": {"electrons_per_atom": 0.9, "centre_eV": -1.79, "lower_mark_eV": -3.6, "upper_mark_eV": -0.4}, "Co 3d": {"electrons_per_atom": 7.2, "centre_eV": -2.69, "lower_mark_eV": -4.9, "upper_mark_eV": -0.2}, "O 2p": {"electrons_per_atom": 5.0, "centre_eV": -2.56, "lower_mark_eV": -4.4, "upper_mark_eV": -0.9}}, "shares_within_0.3_eV_of_the_valence_band_top_percent": {"Co 3d": 61, "O 2p": 32, "Ce 4f": 4, "Ce 5d": 1, "the rest": 2}, "shares_within_0.3_eV_of_the_conduction_band_bottom_percent": {"Ce 4f": 95, "O 2p": 3, "Ce 5d": 1, "Co 3d": 1, "the rest": 1}, "shares_of_the_highest_filled_state_percent": {"Co 3d": 65, "O 2p": 31, "Ce 4f": 1, "the rest": 3}, "shares_of_the_lowest_empty_state_percent": {"Ce 4f": 97, "Ce 5d": 1, "Co 3d": 1, "O 2p": 1}}, "ground_state": {"method": "r²SCAN+U", "program": "dft", "energy_above_hull_meV_per_atom": 82, "magnetic_order": "antiferromagnetic"}, "notes_on_the_results": {"notes": ["The remaining notes are on the crystal's structure and ground state.", "The lowest calculated mixture of competing phases rests on the fitted energy of Co, with which that metal's compounds are usually off by 0.1 eV for each of its atoms, and seldom by over 0.3. Alloys and other metal-rich compounds of Co are left out in r²SCAN+U, and one of them might lower the mixture.", "The electrons with a U may settle in several states, and this is the lowest that a search found in this cell."]}, "run_times": {"this_property": ["r²SCAN+U single point with density of states (16 atoms, 100 k-points, 1,089-point k-mesh for the density of states, spin-polarised): 48 s on 16 vCPUs (Intel Xeon)."]}}